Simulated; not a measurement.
{"formula": "Rb(O2)2", "space_group": "Cmce", "property": "Bader charges", "method": {"name": "r²SCAN, with Bader's analysis of the density", "program": "our DFT code", "known_error": "In our tests on over 100 crystals, our DFT code's and VASP's mean charges of an element differed by 0.01 e in the median, and by about 0.3 e at most, in perchlorates, where our DFT code's match a calculation with all the electrons."}, "notes": ["A Bader charge is not an oxidation state: in a salt it's usually smaller, and in an alloy it also counts how the atoms share the space.", "Our own script averages the atoms' charges, and gives any maximum of the density on a bond between two like atoms of a non-metal or metalloid to those atoms.", "Electrons between the atoms, as in an electride, count as an atom's unless the density has a maximum there.", "The remaining notes are on the crystal's structure and ground state.", "r²SCAN can give a metal moments that are too large, or that the real one lacks, and can choose the wrong order."], "caution": "The crystal's structure or ground state is in some doubt; see the notes after the results.", "structure": {"cell": {"a": 7.799, "b": 6.169, "c": 7.866}, "sites": [["Rb", "4a", 0, 0, 0], ["O", "16g", 0.1935, 0.1525, 0.3078]], "relaxed_in": "r²SCAN", "starting_structure": "a calculated one from the Alexandria database"}, "values": {"mean_charges_e": {"Rb": 0.91, "O": -0.23}, "mean_basin_volumes_Å3": {"Rb": 25.1, "O": 15.9}}, "ground_state": {"method": "r²SCAN", "program": "our DFT code", "energy_above_hull_meV_per_atom": 0, "magnetic_order": "ferromagnetic", "kind_of_order_is_decided_in_this_method": false}, "notes_on_the_results": {"notes": ["The basins leave out 6% of the cell, where the density is under 0.001 electrons per bohr³.", "The remaining notes are on the crystal's structure and ground state.", "The crystal's relaxation began in space group P2_1/c with 10 atoms in the primitive cell, and ended within 0.03 Å of the higher symmetry of space group Cmce.", "The magnetic order is undecided, since the lowest states are too close to rank with confidence.", "The crystal's O₂ or O₃ groups have unpaired electrons, which r²SCAN spreads into a band. The superoxides of K, Rb and Cs are really insulators (Kováčik et al., 2012, arXiv:1206.1423), and this crystal may well be one too."]}, "run_times": {"this_property": ["Our DFT code, r²SCAN single point with Bader charges (10 atoms, 480 k-points, spin-polarised): 63 s on 16 vCPUs (Intel Xeon)."]}}